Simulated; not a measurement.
{"formula": "La2CoMnO6", "space_group": "C2/m", "property": "effective masses", "method": {"name": "r²SCAN+U without spin–orbit coupling or phonons, as the bare bands' conductivity masses, averaged over each edge's carriers at 300 K", "program": "The DFT code and BoltzTraP2 26.3.1", "known_error": "We have no test on magnets, whose masses depend strongly on the functional and the U."}, "notes": ["A carrier's mass is the harmonic mean over directions.", "The distance to the next band is the least at one k-point, among the states within 0.1 eV of the edge.", "A density-of-states mass is that of one band with both spins which would hold as many carriers.", "The moments are held in their order, which a real crystal may have lost at 300 K. Another order, even of nearly the same energy, can halve or double a heavy mass.", "These masses can depend strongly on the U, and with the same U two codes differed by a quarter in one of our tests. Real carriers in such a crystal may hop as small polarons, which are left out.", "Coordinates of k are in the reciprocal axes of the conventional cell.", "The remaining notes are on the crystal's structure and ground state.", "In our tests on oxides, the gap in r²SCAN with a U missed measured ones by 0.5 eV on average, and was about as often too wide as too narrow.", "r²SCAN+U can choose the wrong magnetic order, or give one to a crystal that really has none."], "values": {"electron_mass_mₑ": 1.2, "electron_masses_by_direction_mₑ": {"along b": 0.92, "at 3° from c": 1.1, "at 3° from the normal to the bc plane": 2.1}, "electron_density_of_states_mass_mₑ": 0.95, "effective_density_of_conduction_states_at_300_K_per_cm3": 2.3e+19, "conduction_bottom_at": "zone-boundary point k = (1, 0, 0)", "distance_to_the_next_conduction_band_of_its_spin_eV": 1.32, "distance_to_the_conduction_bottom_of_the_other_spin_eV": 0.74, "hole_mass_mₑ": 0.67, "hole_masses_by_direction_mₑ": {"at 4° from c": 0.43, "along b": 0.5, "at 4° from the normal to the bc plane": 9.7}, "hole_density_of_states_mass_mₑ": 0.78, "effective_density_of_valence_states_at_300_K_per_cm3": 1.7e+19, "valence_top_at": "zone-boundary point k = (1, 0, −0.5)", "distance_to_the_next_valence_band_of_its_spin_eV": 0.04, "distance_to_the_valence_top_of_the_other_spin_eV": 0.18}, "structure": {"cell": {"a": 9.514, "b": 5.459, "c": 5.568, "beta": 125.38}, "sites": [["La", "4i", 0.2503, 0, 0.7454], ["Co", "2a", 0, 0, 0], ["Mn", "2d", 0, 0.5, 0.5], ["O", "4i", 0.2601, 0, 0.1859], ["O", "8j", 0.0406, 0.2567, 0.3008]], "relaxed_in": "r²SCAN+U (U = 2.3 eV on Co and 1.7 eV on Mn)", "starting_structure": "a calculated one from the Alexandria database"}, "ground_state": {"method": "r²SCAN+U", "program": "dft", "energy_above_hull_meV_per_atom": 0, "magnetic_order": "ferromagnetic"}, "run_times": {"this_property": ["r²SCAN+U single point with band energies, 5 runs (10 atoms, 384 k-points, spin-polarised): from 16 s (bands at 121 k-points) to 24 s (bands at 320 k-points) on 16 vCPUs (AMD EPYC), summing to 1.7 min.", "BoltzTraP2, band interpolation and Boltzmann transport (10 atoms, 5 bands, 641 irreducible k-points): 12 s on 4 vCPUs (AMD EPYC).", "Together these used 28 vCPU-minutes."]}}